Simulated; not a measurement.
{"formula": "Ca2Y", "space_group": "Cmcm", "property": "plasma frequency and Fermi velocity", "method": {"name": "r²SCAN", "program": "The DFT code and BoltzTraP2 26.3.1", "known_error": "In our tests on 28 metals, its plasma frequencies missed the measured ones by 13% in the median and were mostly too high, most of all in the magnets Fe and FeSn, at 1.7 and 2.6 times the measured."}, "notes": ["BoltzTraP2 interpolated the bands from 2492 irreducible k-points. The sums over the Fermi surface are at 300 K, without spin–orbit coupling. The plasma frequency is Drude's, unscreened. All electrons are taken to have one mean free path λ, which isn't calculated. Correlations that make electrons heavier are left out.", "These are the figures of the magnetic order that is given, and can change much with that order.", "The remaining notes are on the crystal's structure and ground state.", "r²SCAN can give a metal moments that are too large, or that the real one lacks, and can choose the wrong order."], "caution": "The crystal's structure or ground state is in some doubt; see the notes after the results.", "structure": {"cell": {"a": 3.794, "b": 20.106, "c": 6.105}, "sites": [["Ca", "4c", 0, 0.061, 0.25], ["Ca", "4c", 0, 0.3815, 0.25], ["Y", "4c", 0, 0.7246, 0.25]], "relaxed_in": "r²SCAN", "starting_structure": "a calculated one from the Alexandria database"}, "values": {"plasma_frequency_eV": 1.55, "rms_fermi_velocity_1e5_m_per_s": 1.95, "resistivity_times_mean_free_path_1e-16_ohm_m2": 43.6, "lowest_plasma_frequency_eV": 1.3, "highest_plasma_frequency_eV": 1.77, "resistivity_times_mean_free_path_along_best_axis_1e-16_ohm_m2": 35.4, "resistivity_times_mean_free_path_along_worst_axis_1e-16_ohm_m2": 56.5}, "ground_state": {"method": "r²SCAN", "program": "dft", "energy_above_hull_meV_per_atom": 65, "magnetic_order": "antiferromagnetic"}, "notes_on_the_results": {"notes": ["The plasma frequency is 1.77 eV along a, 1.54 along b and 1.30 along c, with a root mean square of 1.55. On their own k-mesh, these sums have 0.94 states per eV and atom at the Fermi level.", "The resistivity times λ is 35.4 × 10⁻¹⁶ Ω m² along a, 43.7 along b and 56.5 along c, with a harmonic mean of 43.6.", "The remaining notes are on the crystal's structure and ground state.", "Another structure of this formula, one built by analogy in space group P-3m1, lies 26 meV per atom below the crystal.", "In its magnetic order, a distortion strains the crystal by up to 0.6% and shifts atoms by up to 0.04 Å, which is averaged out in the structure that is given."]}, "run_times": {"this_property": ["r²SCAN single point with band energies, 11 runs (12 atoms, 180 k-points, spin-polarised): from 37 s (bands at 54 k-points) to 1.8 min (bands at 900 k-points) on 16 vCPUs (AMD EPYC), summing to 14 min.", "BoltzTraP2, band interpolation and Boltzmann transport, 5 runs (12 atoms): from 4 s (22 bands, 54 irreducible k-points) to 30 s (24 bands, 2,492 irreducible k-points) on 4 vCPUs (Intel Xeon), summing to 52 s.", "Together these used 3.9 vCPU-hours."]}}